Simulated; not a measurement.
{"formula": "Na2B2S5", "space_group": "Pnma", "property": "relaxed structure and formation energy", "method": {"name": "r²SCAN", "program": "dft", "known_error": "On compounds other than oxides and halides in our tests, it missed measured formation enthalpies by 0.06 eV per atom and volumes by 1.6% on average. Its competing phases and elements may have used any of our builds. Put on one zero, their energies agreed within 0.13 meV per atom in nine of ten, but about one magnetic run in fifty ended in another state."}, "notes": ["A learned potential took the relaxation's first steps, and DFT finished it. No distortion of lower symmetry was looked for, except any that an order of spins or orbitals brings, so the crystal may be unstable against one.", "The hull is built from a list of measured and predicted phases of these elements, in the same method. Most of those were relaxed by a learned potential and then loosely by DFT, which in a few left the potential's cell as it was.", "A label such as B1 counts that element's sites, in the structure's order.", "The formation energy is relative to bcc Na, α-rhombohedral B and orthorhombic S₈.", "The gap in r²SCAN is typically 20 to 30% too narrow, by our tests."], "structure": {"cell": {"a": 12.518, "b": 7.447, "c": 8.314}, "sites": [["Na", "8d", 0.1661, 0.004, 0.0016], ["B", "4c", 0.0147, 0.25, 0.2913], ["B", "4c", 0.1227, 0.25, 0.5941], ["S", "4c", 0.1492, 0.25, 0.3775], ["S", "4c", 0.2283, 0.25, 0.7361], ["S", "4c", 0.4049, 0.25, 0.0657], ["S", "4c", 0.4845, 0.25, 0.8449], ["S", "4c", 0.4935, 0.25, 0.4193]], "relaxed_in": "r²SCAN", "before_relaxation": {"source": "a measured one from the Crystallography Open Database", "space_group": "Pnma", "cell": {"a": 12.545, "b": 7.441, "c": 8.271}, "sites": [["Na", "8d", 0.1652, 0.0045, 0.0067], ["B", "4c", 0.0124, 0.25, 0.2924], ["B", "4c", 0.1198, 0.25, 0.5958], ["S", "4c", 0.146, 0.25, 0.3785], ["S", "4c", 0.2256, 0.25, 0.7369], ["S", "4c", 0.4024, 0.25, 0.0637], ["S", "4c", 0.4817, 0.25, 0.8424], ["S", "4c", 0.4916, 0.25, 0.4187]]}}, "values": {"formation_energy_eV_per_atom": -0.819, "energy_above_hull_meV_per_atom": 0, "cohesive_energy_eV_per_atom": 4.08, "band_gap_eV": 2.91, "gap_is_direct": true, "least_direct_gap_eV": 2.91, "density_g_per_cm3": 1.95, "volume_Å3_per_atom": 21.53, "magnetic_order": "none", "dimensions_of_bonding": 3, "is_polar": false, "nearest_neighbours_Å": {"B–S": 1.77, "Na–S": 2.83}, "neighbours": {"Na": "7 S (5 at 2.83 to 3.16 and 2 at 3.55 to 3.63 Å) [1 more S at 3.91 Å]", "B1 and B2": "3 S at 1.77 to 1.83 Å", "S1": "2 B at 1.83 Å (103° apart) and 2 Na at 3.16 Å", "S2 and S5": "1 B at 1.77 Å and 4 Na at 2.83 to 3.02 Å", "S3": "1 B at 1.82 Å, 1 S at 2.09 Å (B–S–S 102°) and 2 Na at 3.55 Å", "S4": "1 B at 1.80 Å and 1 S at 2.09 Å (B–S–S 102°)"}, "shortest_distances_of_other_pairs_Å": {"Na–B": 3.34, "Na–Na": 3.66}, "lowest_mixture_of_other_formulas": [{"formula": "Na3B5S9", "space_group": "I4_1/acd", "share_of_atoms": 0.42, "formation_energy_eV_per_atom": -0.824, "structure_is_from": "the Materials Project"}, {"formula": "Na2B2S7", "space_group": "C2/c", "share_of_atoms": 0.407, "formation_energy_eV_per_atom": -0.669, "structure_is_by_analogy": true}, {"formula": "Na3BS3", "space_group": "C2/c", "share_of_atoms": 0.173, "formation_energy_eV_per_atom": -1.13, "structure_is_from": "the Materials Project"}], "energy_above_that_mixture_meV_per_atom": -6}, "measured": ["Measured at an unlisted temperature: a = 12.545 Å, b = 7.441 Å and c = 8.271 Å (Jansen et al., Zeitschrift für anorganische und allgemeine Chemie, 1995; COD 1510771). The relaxed volume is 0.4% larger. In the measured cell, the relaxed fractional coordinates put every atom within 0.05 Å of its measured place.", "Measured: volume 21.45 Å³/atom (diffraction)."], "notes_on_the_results": {"notes": ["Through its 7 S, Na shares faces with 2 Na, edges with 3 Na and 2 B, and corners with 6 Na and 5 B. Through its 3 S, B1 shares edges with 2 Na, and corners with 6 Na and 1 B (B–S–B 103°). Through its 3 S, B2 shares edges with 2 Na, and corners with 4 Na and 1 B (B–S–B 103°).", "Another structure of this formula, one built by analogy with a form of Li₂B₂S₅, in space group Cmcm, is level with the crystal, and its volume is about 10% larger.", "The relaxed crystal is itself among the listed phases, one from the Materials Project, and the Materials Project or the COD lists a sample in its space group.", "No moments survive from a start with parallel spins.", "The band gap is direct, at the zone-boundary point k = (0, 0, 0.5). Here k is in the reciprocal axes of the conventional cell."]}, "run_times": {"relaxation_and_ground_state": ["The learned potential PET-MAD, first guess at the structure, which DFT may not use (36 atoms): 17 s on 4 vCPUs (Intel Xeon).", "r²SCAN single point, 2 runs (36 atoms): 13 s (75 k-points) and 16 s (18 k-points, spin-polarised) on 16 vCPUs (AMD EPYC).", "r²SCAN relaxation (36 atoms, 18 k-points, 5 steps): 14 s on 16 vCPUs (AMD EPYC).", "r²SCAN single point with band energies, 4 runs (36 atoms, 18 k-points): from 9 s (bands at 5 k-points) to 22 s (bands at 45 k-points) on 16 vCPUs (AMD EPYC), summing to 59 s.", "Together these used 28 vCPU-minutes."]}}